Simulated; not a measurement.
{"subject": "Diffusion of one O adatom on Pt(100)", "series": ["Adatoms on Pt(100), in which the adatom changes", "O adatoms on metals' fcc (100) faces, in which the substrate's metal changes"], "substrate": "The cell has Pt₈₀ and one adatom, in 11.10 × 11.10 Å at 90°, and is 23.4 Å high. It was cut from the fcc crystal (a = 3.926 Å in r²SCAN+rVV10), with close-packed rows along x, and its lowest 32 atoms are held. The clean slab was relaxed in each semilocal method, also from one random shake, which found nothing lower by over 0.02 eV. No other reconstruction was tried, whatever the real face does.", "method": {"r²SCAN+rVV10": "Plane-wave PAW in the DFT code, with a cutoff of 570 eV (the middle of a smooth one), 3 × 3 k-points centred on Γ, Gaussian smearing of 0.15 eV extrapolated to zero, and a dipole correction. Sites and saddles were run without spin, unless a test of each found a lower magnetic state. Each site and saddle is converged to 0.03 eV/Å on DFT's own forces, and each saddle's DFT curvature along its path is negative or nearly zero, unless a doubt says otherwise. Forces had an SCF tolerance of 1e-6 eV an atom, which is looser than the default. Each energy had the default, and the program's search for lower electronic states.", "PBEsol": "Converged in the same way at its own lattice constant (-0.2%), with a cutoff of 510 eV. Its points began at r²SCAN+rVV10's, and it had no search of its own for other sites or paths.", "RPBE": "Converged in the same way at its own lattice constant (+1.7%), with a cutoff of 510 eV. Its points began at r²SCAN+rVV10's, and it had no search of its own for other sites or paths.", "search": "The learned potential PET-MAD-S v1.6.0, corrected to this case's 13 r²SCAN+rVV10 points, proposed the structures. From 5 unlike places it found 2 sites and traced 3 paths between sites. Exchange with the surface's atoms isn't covered. Every energy here is DFT's, but which sites a saddle joins, and the stability of each point in other directions, rest on that corrected potential.", "left_out": "The energies have no zero-point or thermal part, and no spin–orbit coupling. The cell is neutral, and the surface has no defects but those named."}, "known_errors": ["Against 87 measured barriers on flat faces, mostly of metals, r²SCAN+rVV10's median error is 26% (0.08 eV), more often too high than too low, which misses our mark of 20%. Between cases that share an adatom or a substrate and differ by over 0.1 eV, it has the right order in 169 of 186 pairs, with a mean error of 47% of the mean difference. The measurements have errors too, and those of different laboratories sometimes differ severalfold. On the 67 that all three have, the median errors are 25% in r²SCAN+rVV10, 26% in PBEsol and 19% in RPBE.", "Against 26 measured adsorption energies of metal atoms, nearly all on metals, r²SCAN+rVV10's median error is 26% (0.53 eV; always guessing the measured median gives 15%), and it binds too strongly in 21. That misses our mark of 10%.", "A harder search from other starts, begun on another potential, was made for 24 random cases of this sort. It changed none of 31 barriers by over 0.03 eV, and 2 more had a value in only one of the searches. Rearranged structures are only met by chance, and it met one over 0.1 eV below the usual search's lowest in 1 of those cases. In one its lowest site was 1.6 eV (20%) higher.", "In 15 random cases on flat metals, two more layers with a finer k-mesh and more vacuum changed barriers by a mean of 0.01 eV (2% of their mean size) and at most 0.03 eV, and adsorption energies by a mean of 0.04 eV (1% or less of their mean size) and at most 0.14 eV. In 1 case the larger cell gave no barrier. In one more the two cells' lowest sites were unlike structures, 2.8 eV apart.", "In 11 random cases on flat metals, a wider cell changed barriers by a mean of 0.01 eV (3% of their mean size) and at most 0.07 eV, and adsorption energies by a mean of 0.04 eV (1% of their mean size) and at most 0.11 eV. In one more the two cells' lowest sites were unlike structures, 1.1 eV apart."], "meanings": "An adsorption energy is from the clean slab and the free atom, and is negative where the atom binds. A barrier for hopping is the highest saddle on the lowest route that was found from the adatom's lowest site to a copy of it, less that site's energy. A structure counts as rearranged, and not as a site, if an atom of the slab has left its place, or if the adatom lies over 2 Å below where it would touch the slab from above (by covalent radii).", "energies_eV": {"barrier for hopping, in the easiest direction": {"r²SCAN+rVV10": 0.281, "PBEsol": 0.284, "RPBE": 0.331}, "adsorption energy": {"r²SCAN+rVV10": -4.268, "PBEsol": -4.829, "RPBE": -3.927}}, "agreement_between_methods": ["The barrier for hopping spans 0.050 eV among these 3 methods, or 17% of their mean size.", "The adsorption energy spans 0.902 eV among these 3 methods, or 21% of their mean size.", "They agree on the sign of each energy that more than one of them gives."], "rates_per_second": {"about": "At 25, 100, 250 and 400 °C, for crossing one copy of that saddle from the site that its barrier counts from, by transition-state theory with no tunnelling or recrossing. Every method takes r²SCAN+rVV10's prefactors, which treat the adatom alone, on a held slab, as a quantum harmonic oscillator. The prefactors haven't been checked against measurements, and an error of 0.1 eV in a barrier changes a rate 49-fold at 25 °C and 5.6-fold at 400 °C.", "hopping, in the easiest direction": {"prefactor": "7.0e12, 6.6e12, 6.4e12, 6.2e12 (from vibrations of 4.3, 14.7 and 15.6 THz at the site, and 10.8 and 15.0 THz across the saddle)", "r²SCAN+rVV10": "1.2e8, 1.1e9, 1.2e10, 4.9e10", "PBEsol": "1.1e8, 9.7e8, 1.2e10, 4.7e10", "RPBE": "1.8e7, 2.2e8, 4.1e9, 2.1e10", "fastest_over_slowest": "7, 4.7, 3, 2.4"}}, "routes_in_r²SCAN+rVV10": {"barrier for hopping, in the easiest direction": "Routes of this height span the whole plane. On the corrected potential one of them has 3 moves, of 1.1, 0.8 and 1.1 Å, and advances by (-2.8, 0.0) Å."}, "sites_and_saddles_in_r²SCAN+rVV10": {"lowest site": {"place": "a bridge", "nearest_neighbours_A": "2 Pt at 1.92", "height_over_the_clean_slab's_outermost_atom_A": 1.35, "most_displaced_atom_of_the_slab": "Pt, by 0.16 Å", "adatom's_Bader_charge_e": -0.69, "adatom's_Hirshfeld_moment_muB": 0.23, "cell's_moment_muB": 1.27, "change_in_the_work_function_eV": 0.1, "atoms_around_the_adatom_A": "O 0.00 0.00 0.00; Pt 1.49 0.00 -1.22; Pt -1.49 0.00 -1.22; Pt 1.40 -2.83 -1.36; Pt -1.40 -2.83 -1.36; Pt 1.40 2.83 -1.36; Pt -1.40 2.83 -1.36; Pt 0.00 -1.37 -3.23; Pt 0.00 1.38 -3.23"}, "saddle of the hop": {"energy_over_the_lowest_site_eV": 0.281, "place": "0.6 Å from a fourfold hollow", "nearest_neighbours_A": "1 Pt at 1.95, 1 Pt at 2.03", "height_over_the_clean_slab's_outermost_atom_A": 1.17, "most_displaced_atom_of_the_slab": "Pt, by 0.26 Å", "adatom's_Bader_charge_e": -0.73, "adatom's_Hirshfeld_moment_muB": 0.0, "change_in_the_work_function_eV": 0.06, "adatom's_rough_share_of_the_motion_along_the_path": 0.66, "atoms_around_the_adatom_A": "O 0.00 0.00 0.00; Pt 1.31 -0.99 -1.05; Pt -1.57 -0.71 -1.07; Pt 1.05 1.89 -1.11; Pt -1.73 2.06 -1.20; Pt -0.24 0.56 -3.12; Pt -0.21 -2.21 -3.07; Pt 2.52 0.52 -3.07; Pt 1.17 -3.68 -1.15; Pt -1.60 -3.60 -1.15"}, "other site 1": {"energy_over_the_lowest_site_eV": 0.253, "place": "0.5 Å from a fourfold hollow", "nearest_neighbours_A": "1 Pt at 1.97, 2 Pt at 2.13", "height_over_the_clean_slab's_outermost_atom_A": 1.12, "most_displaced_atom_of_the_slab": "Pt, by 0.30 Å", "adatom's_Bader_charge_e": -0.74, "adatom's_Hirshfeld_moment_muB": 0.0, "change_in_the_work_function_eV": 0.04, "atoms_around_the_adatom_A": "O 0.00 0.00 0.00; Pt 1.20 1.20 -1.00; Pt 0.85 -1.66 -1.03; Pt -1.66 0.85 -1.03; Pt -1.90 -1.90 -1.14; Pt -0.38 -0.38 -3.09; Pt 2.39 -0.33 -3.01; Pt -0.33 2.38 -3.01; Pt 3.88 1.04 -1.09; Pt 1.04 3.88 -1.09"}}, "clean_surface": {"work_function_eV": {"r²SCAN+rVV10": 5.83, "PBEsol": 5.8, "RPBE": 5.51}, "top_layer's_d_band_centre_from_the_Fermi_level_eV": {"r²SCAN+rVV10": {"Pt": -2.22}}}, "free_atom": {"moment_muB": {"r²SCAN+rVV10": 2.0, "PBEsol": 2.0, "RPBE": 2.0}}, "run_times": ["r²SCAN+rVV10 relaxation of a bulk metal in the DFT code (1 atoms): 10 s on 8 vCPUs (AMD EPYC).", "r²SCAN+rVV10 relaxation of a clean slab (80 atoms): 942 s on 16 vCPUs (AMD EPYC).", "search for sites and paths on the learned potential PET-MAD-S v1.6.0 (81 atoms): 79 s on 8 vCPUs (Intel Xeon).", "r²SCAN+rVV10 single points that steer the search in the DFT code (81 atoms): 19 s on one H100.", "search for sites and paths on the learned potential PET-MAD-S v1.6.0, corrected to the DFT points so far, 3 runs (81 atoms): 149 to 410 s each on 8 vCPUs (AMD EPYC, Intel Xeon).", "r²SCAN+rVV10 points that settle a minimum, and its search for lower states, in the DFT code, 2 runs (81 atoms): 60 to 86 s each on one H100.", "r²SCAN+rVV10 points that settle a saddle, and its search for lower states, in the DFT code, 2 runs (81 atoms): 61 to 88 s each on one H100.", "r²SCAN+rVV10 single point of a clean slab, with the search for lower states, in the DFT code (80 atoms): 872 s on 16 vCPUs (AMD EPYC).", "r²SCAN+rVV10 states of a free atom in the DFT code (1 atoms): 51 s on 8 vCPUs (AMD EPYC).", "r²SCAN+rVV10 single points for the adatom's vibrations in the DFT code, 2 runs (81 atoms): 31 to 51 s each on one H100.", "PBEsol relaxation of a bulk metal in the DFT code (1 atoms): 7 s on 8 vCPUs (AMD EPYC).", "PBEsol relaxation of a clean slab, 2 runs (80 atoms): 21 to 359 s each on 16 vCPUs (AMD EPYC).", "PBEsol single point of a clean slab, with the search for lower states, in the DFT code (80 atoms): 27 s on one H100.", "PBEsol states of a free atom in the DFT code (1 atoms): 16 s on 8 vCPUs (AMD EPYC).", "PBEsol points that settle a minimum, and its search for lower states, in the DFT code, 2 runs (81 atoms): 36 to 63 s each on one H100.", "PBEsol points that settle a saddle, and its search for lower states, in the DFT code (81 atoms): 40 s on one H100.", "RPBE relaxation of a bulk metal in the DFT code (1 atoms): 8 s on 8 vCPUs (AMD EPYC).", "RPBE relaxation of a clean slab, 2 runs (80 atoms): 20 to 306 s each on 16 vCPUs (AMD EPYC).", "RPBE single point of a clean slab, with the search for lower states, in the DFT code (80 atoms): 27 s on one H100.", "RPBE states of a free atom in the DFT code (1 atoms): 16 s on 8 vCPUs (AMD EPYC).", "RPBE points that settle a minimum, and its search for lower states, in the DFT code, 2 runs (81 atoms): 37 to 39 s each on one H100.", "RPBE points that settle a saddle, and its search for lower states, in the DFT code (81 atoms): 47 s on one H100."]}